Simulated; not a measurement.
{"formula": "SrIrO3", "space_group": "Pnma", "property": "orbital make-up of the electronic states", "method": {"name": "r²SCAN, with Löwdin's projections of the states", "program": "our DFT code", "known_error": "In our tests on 61 crystals, our DFT code and VASP agreed within 0.05 eV on a centre and 1 point on a share nine times in ten, but another choice of orbitals often changes a share by 10 to 60% of itself, and typically moves a centre by 0.1 eV, or by 0.3 for an early metal's d and 0.7 for a metal's p."}, "notes": ["Our DFT code projects the states on free atoms' orbitals, made orthogonal by Löwdin's method, and our own script averages over energy, so counts and shares are approximate.", "A shell's centre is the mean energy of the middle 80% of its filled states, over all its element's atoms, and its marks are the means around their 10% and 90% points. Its count includes its share of the bonds, so a formally empty shell has one too.", "What a shell has below the lowest energy that is counted, as in the 2s bands of N, O and F, is left out, so its count can be short.", "Energies are from the Fermi level, and states are counted down to −12 eV. A shell may have gaps between its marks, so its centre is a mean and needn't be a level. Weight in a distant band can pull a mark far out, and the centre too.", "Densities of states are of both spins, and are converged to about 5%, except beside narrow peaks and in dips. Those at the Fermi level are averaged over about 0.1 eV, so beside a steep edge they take in its tail.", "The rest of the states lies in shells that aren't named, such as most elements' outer s, or in no orbital, as between the atoms. Most metals' empty p shells aren't projected on, so their neighbours' counts and shares take in part of that weight.", "The empty d shell of Sr is projected on for the shares, and not for the counts.", "The d shell of Sr is wide enough to take in part of the neighbours' states, so its weight at the Fermi level can be too high.", "These states are calculated without spin–orbit coupling, which would split Ir 5d.", "The remaining notes are on the crystal's structure and ground state.", "A real form can lie above another if it is made at high pressure or temperature. DFT can also misrank two forms, as r²SCAN puts rutile above anatase, and hcp Co above bcc.", "Without a U, r²SCAN can turn an insulating oxide or halide with moments into a metal.", "r²SCAN can give a metal moments that are too large, or that the real one lacks, and can choose the wrong order."], "caution": "The crystal's structure or ground state is in some doubt; see the notes after the results.", "values": {"filled_shells": {"Ir 5d": {"electrons_per_atom": 6.7, "centre_eV": -3.68, "lower_mark_eV": -7.3, "upper_mark_eV": -0.3}, "O 2p": {"electrons_per_atom": 5.0, "centre_eV": -4.22, "lower_mark_eV": -7.1, "upper_mark_eV": -1.4}}, "states_at_the_fermi_level_per_eV_per_atom": 0.4, "mean_states_per_eV_per_atom_in_ranges_from_the_fermi_level": {"−1.5 to 0 eV": 0.57, "−0.3 to 0 eV": 0.62, "0 to 0.3 eV": 0.3, "0 to 1.5 eV": 0.17}, "shares_at_the_fermi_level_percent": {"Ir 5d": 59, "O 2p": 36, "Sr 4d": 2, "the rest": 3}, "states_at_the_fermi_level_per_eV_per_atom_of_its_element": {"Sr 4d": 0.042, "Ir 5d": 1.18, "O 2p": 0.24}}, "structure": {"cell": {"a": 5.589, "b": 7.888, "c": 5.58}, "sites": [["Sr", "4c", 0.0378, 0.25, 0.4934], ["Ir", "4a", 0, 0, 0], ["O", "4c", 0.4876, 0.25, 0.5747], ["O", "8d", 0.2082, 0.5383, 0.7081]], "relaxed_in": "r²SCAN", "starting_structure": "a calculated one from the Materials Project"}, "ground_state": {"method": "r²SCAN", "program": "our DFT code", "energy_above_hull_meV_per_atom": 50, "magnetic_order": "ferromagnetic"}, "notes_on_the_results": {"notes": ["Within 1.5 eV of the Fermi level the density of states, per eV and atom and averaged over about 0.1 eV, is highest (0.92) at −0.40 eV. It stays above half of that from −1.08 to −0.08 eV. Unaveraged, it is under 0.002, as in a gap or a very light band, from about +0.92 to +1.12 eV.", "The remaining notes are on the crystal's structure and ground state.", "The crystal lies 50 meV per atom above another structure of this formula, one built by analogy with a form of CaIrO₃, in space group Cmcm.", "The moments vanish in a run with spin–orbit coupling, so the magnetic order that is given may exist only without it."]}, "run_times": {"this_property": ["Our DFT code, r²SCAN single point with density of states, 2 runs (20 atoms, 245 k-points, 1,296-point k-mesh for the density of states, spin-polarised): 63 to 69 s each on 16 vCPUs (AMD EPYC).", "Of these, the runs added for the analysis of the shells used 17 vCPU-minutes.", "Of these, the runs added for the analysis of the Fermi level used 18 vCPU-minutes."]}}